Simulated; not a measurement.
{"formula": "C3H3AgN2", "space_group": "Pbca", "property": "spin–orbit splittings at the band edges", "method": {"name": "r²SCAN with spin–orbit coupling", "program": "dft", "known_error": "In our tests on 11 semiconductors with no atom heavier than tellurium, r²SCAN's split-off energies were typically 5% under the measured ones (in Carrier and Wei, arXiv:cond-mat/0403409), while its gaps are usually too narrow, and its spin splittings have had only one test against measurement (Sakano et al., arXiv:1205.3005)."}, "notes": ["The bands, and so the gap, were made self-consistent with spin–orbit coupling, with no atom moved.", "The crystal has an inversion, which with time reversal keeps every level twofold, so no band's spins are split.", "Coordinates of k are in the reciprocal axes of the conventional cell.", "The remaining notes are on the crystal's structure and ground state.", "The gap in r²SCAN+rVV10 is typically 20 to 30% too narrow, by our tests."], "caution": "The crystal's structure or ground state is in some doubt; see the notes after the results.", "values": {"r²SCAN_gap_without_the_coupling_eV": 3.0, "r²SCAN_gap_with_the_coupling_eV": 2.98, "valence_top_at": "near k = (0.08, 0, 0)", "conduction_bottom_at": "Γ", "valence_spin_splitting_meV": 0, "valence_spin_splitting_coefficient_α_eV_Å": 0, "conduction_spin_splitting_meV": 0, "conduction_spin_splitting_coefficient_α_eV_Å": 0}, "structure": {"cell": {"a": 5.991, "b": 6.376, "c": 20.311}, "sites": [["Ag", "8c", 0.2185, 0.1746, 0.0036], ["C", "8c", 0.0218, 0.6239, 0.8076], ["C", "8c", 0.1435, 0.2213, 0.6551], ["C", "8c", 0.1894, 0.5762, 0.8527], ["N", "8c", 0.0771, 0.232, 0.5921], ["N", "8c", 0.1281, 0.6404, 0.9127], ["H", "8c", 0.0191, 0.5896, 0.7557], ["H", "8c", 0.1515, 0.0006, 0.8455], ["H", "8c", 0.1967, 0.7153, 0.1694]], "relaxed_in": "r²SCAN+rVV10", "starting_structure": "a measured one from the Crystallography Open Database"}, "ground_state": {"method": "r²SCAN+rVV10", "program": "dft", "energy_above_hull_meV_per_atom": 303, "magnetic_order": "none"}, "notes_on_the_results": {"notes": ["Without the coupling, neither edge is a threefold level that lies clear of the other bands, so no split-off energy is given.", "The remaining notes are on the crystal's structure and ground state.", "Its volume ends 7% smaller and its cell's a ends 7% shorter than in the measured structure from which it began. The calculation leaves out thermal and zero-point expansion."]}, "run_times": {"this_property": ["r²SCAN single point (72 atoms, 12 k-points): 17 s on 4 vCPUs (AMD EPYC).", "r²SCAN single point (72 atoms, 50 k-points): 14 s on 16 vCPUs (AMD EPYC).", "r²SCAN single point with band energies, 3 runs (72 atoms, 12 k-points): from 11 s (bands at 10 k-points) to 22 s (bands at 43 k-points) on 16 vCPUs (AMD EPYC), summing to 46 s.", "r²SCAN+SOC single point with band energies (72 atoms, 12 k-points, with a search for the band edges over many further k-points): 34 s on 16 vCPUs (AMD EPYC).", "Together these used 26 vCPU-minutes."]}}